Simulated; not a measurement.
{"formula": "K2HgNp3O12", "space_group": "C2/m", "property": "relaxed structure and formation energy", "method": {"name": "r²SCAN", "program": "dft", "known_error": "On compounds of Pa to Cm in our tests, with or without rVV10, it missed over 50 measured formation enthalpies by 0.07 to 0.08 eV per atom and 147 volumes by 2.2% on average."}, "notes": ["A learned potential took the relaxation's first steps, and DFT finished it. No distortion of lower symmetry was looked for, except any that an order of spins or orbitals brings, so the crystal may be unstable against one.", "The values with spin–orbit coupling rest on a further run, with no atom moved and the spins started along c. All the others leave it out. With Pa to Cm we haven't tested the coupling's effect on the formation energy against measurement, and it can differ much between functionals and between programs.", "The hull is built from a list of measured and predicted phases of these elements, in the same method. Most of those were relaxed by a learned potential and then loosely by DFT, which in a few left the potential's cell as it was.", "In our tests the cohesive energies of Th to Cm missed by up to 1 eV per atom.", "A label such as Np1 counts that element's sites, in the structure's order.", "The formation energy is relative to bcc K, solid Hg, α-Np and O₂ molecules.", "Our list of phases has no other structure of this formula, so none was compared.", "A partly filled 5f shell has several states in r²SCAN, and a calculation can end in one that is up to 0.1 eV per atom above the lowest, with another gap and another ranking of the magnetic orders. An order of the 5f electrons can distort a crystal far more here than it really does: in our tests it strained a cubic one by 3.5%.", "The moments on neptunium are the spins alone, without the orbital moment, which opposes the spin and is usually as large or larger. The real moments on neptunium, and their order, may be quite different, or they may vanish.", "Neptunium has no stable isotope, so this crystal is radioactive.", "With spin–orbit coupling a gap in r²SCAN is usually too narrow, so it needn't be nearer the real one than the gap without.", "r²SCAN can choose the wrong magnetic order, or give one to a crystal that really has none."], "caution": "Some of these results are doubtful; see the notes after them.", "values": {"formation_energy_eV_per_atom": -2.419, "energy_above_hull_meV_per_atom": 58, "cohesive_energy_eV_per_atom": 5.16, "band_gap_eV": 0.8, "gap_is_direct": false, "least_direct_gap_eV": 0.81, "density_g_per_cm3": 6.12, "volume_Å3_per_atom": 17.81, "magnetic_order": "ferromagnetic", "kind_of_order_is_decided_in_this_method": false, "net_moment_μB_per_formula_unit": 1.0, "formation_energy_with_spin_orbit_eV_per_atom": -2.469, "band_gap_with_spin_orbit_eV": 0.56, "dimensions_of_bonding": 3, "is_polar": false, "nearest_neighbours_Å": {"Np–O": 1.8, "Hg–O": 2.0, "K–O": 2.82}, "neighbours": {"K": "6 O (4 at 2.82 to 2.86 and 2 at 3.27 Å) [2 more O at 3.72 Å]", "Hg": "2 O at 2.00 Å (180° apart) [4 more O at 2.94 Å]", "Np1": "6 O (2 at 2.04 and 4 at 2.07 Å) [NpO₆ octahedron]", "Np2": "6 O (2 at 1.80, 2 at 2.12 and 2 at 2.13 Å, the nearest two 180° apart) [NpO₆ octahedron, uneven bonds]", "O1": "1 Hg at 2.00 Å, 1 Np at 2.04 Å and 1 K at 2.86 Å", "O2": "2 Np at 2.12 Å (138° apart) and 1 K at 2.82 Å", "O3": "2 Np at 2.07 and 2.13 Å (145° apart) and 1 K at 3.27 Å", "O4": "1 Np at 1.80 Å and 1 K at 2.84 Å"}, "shortest_distances_of_other_pairs_Å": {"Hg–Np": 3.54, "Np–Np": 3.95}, "lowest_mixture_of_other_formulas": [{"formula": "K2Np2O7", "space_group": "Imma", "share_of_atoms": 0.611, "formation_energy_eV_per_atom": -2.895, "structure_is_from": "Alexandria"}, {"formula": "HgNpO4", "space_group": "Cmmm", "share_of_atoms": 0.333, "formation_energy_eV_per_atom": -2.122, "structure_is_from": "our own calculations"}, {"formula": "O2", "space_group": "C2/m", "share_of_atoms": 0.056, "formation_energy_eV_per_atom": -0.028, "structure_is_from": "the Materials Project"}], "energy_above_that_mixture_meV_per_atom": 58}, "structure": {"cell": {"a": 13.017, "b": 7.907, "c": 7.082, "beta": 118.42}, "sites": [["K", "4i", 0.3344, 0, 0.558], ["Hg", "2a", 0, 0, 0], ["Np", "2c", 0, 0, 0.5], ["Np", "4e", 0.25, 0.25, 0], ["O", "4i", 0.0847, 0, 0.3213], ["O", "4i", 0.2553, 0, 0.112], ["O", "8j", 0.1134, 0.1876, 0.6878], ["O", "8j", 0.1457, 0.304, 0.09]], "relaxed_in": "r²SCAN", "before_relaxation": {"source": "a calculated one from the Alexandria database", "space_group": "R-3m", "cell": {"a": 8.031, "c": 18.086}, "sites": [["K", "6c", 0, 0, 0.3635], ["Hg", "3a", 0, 0, 0], ["Np", "9d", 0.5, 0, 0.5], ["O", "18h", 0.1264, 0.8736, 0.1761], ["O", "18h", 0.1523, 0.8477, 0.9382]]}}, "notes_on_the_results": {"notes": ["The crystal's relaxation moved far from the starting structure.", "The crystal's relaxation began in space group R-3m with 18 atoms in the primitive cell, and didn't keep that symmetry.", "Through its 6 O, each Np shares corners with 4 Np (Np–O–Np 138 to 145°). That count leaves out K and Hg.", "The magnetic order is undecided, since the lowest states are too close to rank with confidence.", "The band gap runs from the top of the valence bands at the zone-boundary point k = (0, 0, 0.5) in the majority spin to the bottom of the conduction bands at Γ in the other. The least direct gap within one spin lies at the zone-boundary point k = (0, 0, 0.5). r²SCAN puts the filled 5f levels of neptunium too high and the empty ones too low, so the real gap may be much wider than r²SCAN's, as it was by 1.5 to 2 eV in our tests of three dioxides. Here k is in the reciprocal axes of the conventional cell.", "Spin–orbit coupling changes the gap by at most a third, and on average narrows the direct gaps by under a third of the least one, so the bands are taken not to be inverted by it."]}, "run_times": {"relaxation_and_ground_state": ["The learned potential PET-OMat, first guess at the structure, which DFT may not use (18 atoms): 12 s on 4 vCPUs (AMD EPYC).", "r²SCAN single point, 4 runs (18 atoms): from 26 s (4×4×4 k-mesh, light settings) to 77 s (4×4×4 k-mesh, spin-polarised, light settings) on 4 vCPUs (Intel Xeon), summing to 3.6 min.", "r²SCAN single point, 24 runs (spin-polarised): from 20 s to 12 min (both of those: 36 atoms, 32 k-points, light settings) on 16 vCPUs, summing to 59 min.", "r²SCAN relaxation, 12 runs (spin-polarised): from 67 s (18 atoms, 120 k-points, 2 steps) to 28 min (36 atoms, 108 k-points, 22 steps) on 16 vCPUs (Intel Xeon), summing to 1.8 h.", "r²SCAN single point with band energies, 3 runs (18 atoms, spin-polarised): from 50 s (48 k-points, bands at 13 k-points) to 90 s (120 k-points, bands at 113 k-points) on 16 vCPUs (Intel Xeon), summing to 3.4 min.", "r²SCAN+SOC single point with band energies, 2 runs (18 atoms, 48 k-points): 3.2 min (bands at 13 k-points) and 16 min (with a search for the band edges over many further k-points) on 16 vCPUs (Intel Xeon).", "Together these used 50 vCPU-hours."]}}